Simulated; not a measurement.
{"formula": "NiMnO2F2", "space_group": "P2/c", "property": "electric field gradients and quadrupole couplings", "method": {"name": "r²SCAN+U (U = 2.4 eV on Ni and 1.7 eV on Mn)", "program": "our DFT code", "known_error": "In our tests on 74 crystals, none a known magnet or with a U, 83 quadrupole couplings lay typically 10% from the measured ones, but small ones can be far off, and in four salts with nearly degenerate d orbitals Fe's Mössbauer splittings were mostly 1.6 to 3 times too large."}, "notes": ["The gradients are for atoms at rest. Vzz is the tensor's principal value of largest size. A coupling is the size of eQVzz/h, for the isotope's tabulated quadrupole moment Q (Stone, IAEA, INDC(NDS)-0833, 2021).", "The gradient at Ni is less sure than the known error says. In our repeats of gradients over 0.3 × 10²¹ V/m² that passed our other checks, our DFT code's and VASP's sizes differed by over a quarter at 17 of 48 sites of Ni and 12 of 44 of Ir, against 4% of all others.", "The gradients are those of the magnetic state, whose order, uneven filling of the orbitals or slight distortion can give a site a gradient or an asymmetry that the structure's symmetry forbids. Where it makes a site's atoms differ, the largest is given. An NQR line leaves out the hyperfine field of that order, which would split it.", "The remaining notes are on the crystal's structure and ground state.", "In our tests on oxides, the gap in r²SCAN with a U missed measured ones by 0.5 eV on average, and was about as often too wide as too narrow.", "r²SCAN+U can choose the wrong magnetic order, or give one to a crystal that really has none."], "caution": "Some of these results are doubtful; see the notes after them.", "values": {"sites": {"Ni": {"Vzz_1e21_V_per_m2": 3.64, "asymmetry": 0.17, "isotope": "61Ni", "quadrupole_coupling_size_MHz": 14.3, "highest_NQR_line_MHz": 7.16}, "Mn": {"Vzz_1e21_V_per_m2": -3.98, "asymmetry": 0.06, "Vzz_axis": "towards a neighbouring O", "isotope": "55Mn", "quadrupole_coupling_size_MHz": 31.8, "highest_NQR_line_MHz": 9.53}, "O": {"Vzz_1e21_V_per_m2": -10.4, "asymmetry": 0.25, "isotope": "17O", "quadrupole_coupling_size_MHz": 6.45, "highest_NQR_line_MHz": 1.91}, "F": {"Vzz_1e21_V_per_m2": -9.85, "asymmetry": 0.89}}}, "structure": {"cell": {"a": 4.48, "b": 5.483, "c": 4.939, "beta": 89.86}, "sites": [["Ni", "2e", 0, 0.1668, 0.25], ["Mn", "2f", 0.5, 0.6163, 0.25], ["O", "4g", 0.2779, 0.3928, 0.4291], ["F", "4g", 0.2432, 0.1228, 0.9018]], "relaxed_in": "r²SCAN+U (U = 2.4 eV on Ni and 1.7 eV on Mn)", "starting_structure": "a calculated one, made by putting other elements into a structure from the Materials Project or the Crystallography Open Database and relaxing it with the learned potential PET-OMat"}, "ground_state": {"method": "r²SCAN+U", "program": "our DFT code", "energy_above_hull_meV_per_atom": 42, "magnetic_order": "antiferromagnetic"}, "notes_on_the_results": {"notes": ["By Löwdin's projections, Mn's d orbitals hold 4.95 electrons, and dxy + dx²−y² − (dxz + dyz)/2 − dz² is −0.01, with z along the axis of Vzz. These counts move charge from anions to cations, so they compare only between sites with like neighbours, and to about 0.03 electron. A positive imbalance makes Vzz more positive, but uneven p orbitals, which aren't counted, often outweigh it.", "Where the asymmetry is near 1, Vzz's sign and axis say little."]}, "run_times": {"this_property": ["Our DFT code, r²SCAN+U single point with electric field gradients (24 atoms, 168 k-points, spin-polarised): 30 s on 16 vCPUs (AMD EPYC).", "Our DFT code, r²SCAN+U single point (24 atoms, 168 k-points, spin-polarised): 35 s on 16 vCPUs (AMD EPYC).", "Together these used 17 vCPU-minutes."]}}